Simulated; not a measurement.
{"formula": "Na2IrH7", "space_group": "C2/c", "property": "relaxed structure and formation energy", "method": {"name": "r²SCAN+rVV10", "program": "dft", "known_error": "On layered crystals in our tests, it missed measured formation enthalpies by 0.08 eV per atom and volumes by 1.9% on average. Its competing phases and elements may have used any of our builds. Put on one zero, their energies agreed within 0.13 meV per atom in nine of ten, but about one magnetic run in fifty ended in another state."}, "notes": ["The values with spin–orbit coupling rest on a further run, with no atom moved. All the others leave it out.", "The hull is built from a list of measured and predicted phases of these elements, in the same method. Most of those were relaxed by a learned potential and then loosely by DFT, which in a few left the potential's cell as it was.", "In our tests the cohesive energies of 22 transition metals missed by 0.4 eV per atom on average, and a compound carries its elements' errors in proportion.", "The formation energy leaves out zero-point energy, which matters with so much hydrogen.", "A label such as H1 counts that element's sites, in the structure's order.", "The formation energy is relative to bcc Na, fcc Ir and H₂ molecules.", "The gap in r²SCAN+rVV10 is typically 20 to 30% too narrow, by our tests.", "With spin–orbit coupling a gap in r²SCAN+rVV10 is usually too narrow, so it needn't be nearer the real one than the gap without."], "structure": {"cell": {"a": 11.746, "b": 4.89, "c": 9.252, "beta": 126.56}, "sites": [["Na", "8f", 0.114, 0.2383, 0.0261], ["Ir", "4e", 0, 0.2522, 0.25], ["H", "4e", 0, 0.5783, 0.25], ["H", "8f", 0.0807, 0.2543, 0.471], ["H", "8f", 0.0981, 0.009, 0.7739], ["H", "8f", 0.1484, 0.3734, 0.2997]], "relaxed_in": "r²SCAN+rVV10", "before_relaxation": {"source": "a calculated one from the Alexandria database", "space_group": "C2/c", "cell": {"a": 11.775, "b": 4.896, "c": 9.233, "beta": 126.88}, "sites": [["Na", "8f", 0.1162, 0.2402, 0.0298], ["Ir", "4e", 0, 0.2531, 0.25], ["H", "4e", 0, 0.5828, 0.25], ["H", "8f", 0.0826, 0.2499, 0.4743], ["H", "8f", 0.099, 0.0098, 0.7749], ["H", "8f", 0.1515, 0.374, 0.3058]]}}, "values": {"formation_energy_eV_per_atom": -0.301, "energy_above_hull_meV_per_atom": 57, "cohesive_energy_eV_per_atom": 2.92, "band_gap_eV": 4.0, "gap_is_direct": false, "least_direct_gap_eV": 4.2, "density_g_per_cm3": 3.82, "volume_Å3_per_atom": 10.67, "magnetic_order": "none", "formation_energy_with_spin_orbit_eV_per_atom": -0.3, "band_gap_with_spin_orbit_eV": 3.9, "least_direct_gap_with_spin_orbit_eV": 4.03, "dimensions_of_bonding": 2, "is_polar": false, "nearest_neighbours_Å": {"Ir–H": 1.59, "Na–H": 2.25}, "neighbours": {"Na": "9 H at 2.25 to 2.87 Å", "Ir": "7 H at 1.59 to 1.66 Å [IrH₇ pentagonal bipyramid]", "H1": "1 Ir at 1.59 Å and 2 Na at 2.25 Å", "H2": "1 Ir at 1.66 Å and 3 Na (1 at 2.30, 1 at 2.44 and 1 at 2.52 Å)", "H3": "1 Ir at 1.64 Å and 3 Na (1 at 2.49, 1 at 2.63 and 1 at 2.69 Å)", "H4": "1 Ir at 1.63 Å and 2 Na at 2.41 and 2.87 Å"}, "shortest_distances_of_other_pairs_Å": {"Na–Ir": 3.07, "Na–Na": 3.36}, "lowest_mixture_of_other_formulas": [{"formula": "Na3IrH6", "space_group": "Pnma", "share_of_atoms": 0.667, "formation_energy_eV_per_atom": -0.458, "structure_is_from": "the Materials Project"}, {"formula": "H2", "space_group": "I4/mmm", "share_of_atoms": 0.3, "formation_energy_eV_per_atom": -0.004, "structure_is_from": "the Materials Project"}, {"formula": "Ir", "share_of_atoms": 0.033}], "energy_above_that_mixture_meV_per_atom": 6}, "notes_on_the_results": {"notes": ["DFT reaches this structure both by itself and after a learned potential has taken the relaxation's first steps. No distortion of lower symmetry was looked for, except any that an order of spins or orbitals brings, so the crystal may be unstable against one.", "Through its 9 H, Na shares faces with 2 Na and 2 Ir, edges with 1 Na and 1 Ir, and corners with 6 Na and 1 Ir. Through its 7 H, Ir shares faces with 4 Na, edges with 2 Na, and corners with 2 Na.", "The strongest bonds, judged by their lengths, form layers, and the shortest contact between those is H–H at 2.64 Å. Between atoms other than H it is Na–Na at 3.51 Å.", "The crystal lies 57 meV per atom above another structure of this formula, one from our own calculations in space group Cmcm. That structure has a formation energy of −0.357 eV per atom and 10.2 Å³ per atom, and is listed with 20 atoms in its primitive cell. On its own mesh of k-points, that structure's gap is 4.5 eV in r²SCAN+rVV10.", "The relaxed crystal is itself among the listed phases, one from Alexandria.", "No moments survive from a start with parallel spins.", "The band gap is indirect, from the zone-boundary point k = (1, 0, 0) to Γ. The least direct gap lies at Γ. Here k is in the reciprocal axes of the conventional cell."]}, "run_times": {"relaxation_and_ground_state": ["The learned potential PET-MAD, first guess at the structure, which DFT may not use (20 atoms): 17 s on 4 vCPUs (AMD EPYC).", "r²SCAN+rVV10 single point, 3 runs (20 atoms): from 4 s (45 k-points, spin-polarised) to 19 s (48 k-points, spin-polarised) on 16 vCPUs (Intel Xeon), summing to 32 s.", "r²SCAN+rVV10 single point (20 atoms, 30 k-points): 4 s on 4 vCPUs (AMD EPYC).", "r²SCAN+rVV10 relaxation, 3 runs (20 atoms): from 5 s (30 k-points, 5 steps) to 21 s (45 k-points, 10 steps) on 16 vCPUs, summing to 33 s.", "r²SCAN+rVV10 single point with band energies (20 atoms, 48 k-points, bands at 105 k-points): 9 s on 16 vCPUs (Intel Xeon).", "r²SCAN+rVV10 single point with band energies (20 atoms, 48 k-points, bands at 10 k-points): 6 s on 4 vCPUs (AMD EPYC).", "r²SCAN+rVV10+SOC single point with band energies, 2 runs (20 atoms, 30 k-points): 9 s (with a search for the band edges over many further k-points) and 12 s (bands at 11 k-points) on 16 vCPUs (Intel Xeon).", "Together these used 27 vCPU-minutes."]}}